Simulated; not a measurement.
{"formula": "Au2InSb", "space_group": "P-6m2", "property": "Mössbauer parameters", "of": {"nucleus": "197Au"}, "method": {"name": "r²SCAN", "program": "dft", "known_error": "Those of linear gold(I) were 11 to 38% too small, and those of square-planar gold(III) up to 1.9 mm/s off, most of all where the measured one is near zero."}, "notes": ["Spin–orbit coupling is left out, which can move the gradients at and beside Au, In and Sb. In our tests it moved some heavy elements' by next to nothing, and Bi's in Bi₂Se₃ by over half."], "caution": "The crystal's structure or ground state is in some doubt; see the notes after the results.", "structure": {"cell": {"a": 4.352, "c": 5.586}, "sites": [["Au", "2g", 0, 0, 0.2479], ["In", "1c", "1/3", "2/3", 0], ["Sb", "1f", "2/3", "1/3", 0.5]], "relaxed_in": "r²SCAN", "starting_structure": "a guess, made by putting other elements into another crystal's structure, and relaxing or resizing it with learned potentials"}, "values": {"sites": {"Au": {"isomer_shift_mm_per_s": null, "quadrupole_splitting_mm_per_s": -1.34, "Vzz_1e21_V_per_m2": -12.6, "asymmetry": 0, "Vzz_axis": "along c (towards a neighbouring Au)"}}}, "ground_state": {"method": "r²SCAN", "program": "dft", "energy_above_hull_meV_per_atom": 0, "magnetic_order": "none"}, "notes_on_the_results": {"notes": ["The parameters are for atoms at rest. Velocities are for the γ ray of 77.3 keV. The splitting has the sign of eQVzz, for the ground level's tabulated quadrupole moment Q of +547 mb (Stone, IAEA, INDC(NDS)-0833, 2021).", "At Au the isomer shift comes out as +2.00 mm/s.", "By Löwdin's projections in the DFT code, Au's d orbitals hold 9.64 electrons, and dxy + dx²−y² − (dxz + dyz)/2 − dz² is 0.00, with z along the axis of Vzz. These counts move charge from anions to cations, so they compare only between sites with like neighbours, and to about 0.03 electron. A positive imbalance makes Vzz more positive, but uneven p orbitals, which aren't counted, often outweigh it.", "The isomer shift is against a source in Pt, from the density at the nucleus by a straight line that is fitted to the measured shifts of 12 sites. It misses those by nearly a fifth of their range, so the shift isn't given as a value.", "The remaining notes are on the crystal's structure and ground state.", "Learned potentials relaxed some other structures of this formula and put them higher, and DFT didn't calculate them, so one may still be lower."]}, "run_times": {"this_property": ["r²SCAN single point with electric field gradients (4 atoms, 13,520 k-points): 1.8 min on 4 vCPUs (Intel Xeon).", "r²SCAN single point with electric field gradients on a coarser k-mesh as a check (4 atoms, 5,415 k-points): 42 s on 4 vCPUs (Intel Xeon).", "r²SCAN single point (4 atoms, 2,700 k-points): 30 s on 4 vCPUs (AMD EPYC).", "Together these used 12 vCPU-minutes."]}}